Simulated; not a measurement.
{"formula": "C24H20N2O10", "space_group": "P1", "property": "relaxed structure and formation energy", "method": {"name": "r²SCAN+rVV10", "program": "dft", "known_error": "On molecular and organic crystals with hydrogen in our tests, none with a Hubbard U, it put 14 formation energies 0.1 eV per atom below their measured enthalpies, and made volumes 5% too small, on average. Its competing phases and elements may have used any of our builds. Put on one zero, their energies agreed within 0.13 meV per atom in nine of ten, but about one magnetic run in fifty ended in another state."}, "notes": ["The hull is built from a list of measured and predicted phases of these elements, in the same method. Most of those were relaxed by a learned potential and then loosely by DFT, which in a few left the potential's cell as it was.", "The formation energy leaves out zero-point energy, which matters with so much hydrogen, and in our tests those of compounds rich in N–H bonds lay 0.06 to 0.19 eV per atom below their measured enthalpies.", "The cohesive energy is relative to free atoms, and not to free molecules.", "An organic compound can lie far above the hull and still keep, since its bonds change only over high barriers.", "The groups are judged by their atoms' distances, and leave out bonds to metals.", "A label such as C1 counts that element's sites, in the structure's order.", "The formation energy is relative to graphite, H₂ molecules, O₂ molecules and N₂ molecules.", "Our list of phases has no other structure of this formula, so none was compared.", "In a crystal of molecules, the gap in r²SCAN+rVV10 was typically 35 to 45% narrower than by G₀W₀ in our tests."], "values": {"formation_energy_eV_per_atom": -0.391, "energy_above_hull_meV_per_atom": 198, "cohesive_energy_eV_per_atom": 5.21, "band_gap_eV": 2.36, "gap_is_direct": false, "least_direct_gap_eV": 2.51, "density_g_per_cm3": 1.56, "volume_Å3_per_atom": 9.46, "magnetic_order": "none", "covalent_groups_of_non_metals_per_formula_unit": {"C4H6O6": 1, "C10H7NO2": 2}, "dimensions_of_bonding": 0, "is_polar": true, "nearest_neighbours_Å": {"H–O": 0.97, "H–N": 1.04, "C–H": 1.08, "C–O": 1.22, "C–N": 1.33, "C–C": 1.37}, "neighbours": {"C1 and C3": "1 H at 1.09 to 1.10 Å, 1 O at 1.40 to 1.41 Å and 2 C at 1.52 to 1.55 Å", "C2, C4, C10 and C19": "1 N at 1.33 to 1.36 Å and 2 C at 1.39 to 1.52 Å", "C5, C6, C8, C11, C12, C14, C15, C17, C18, C22, C23 and C24": "1 H at 1.08 to 1.09 Å and 2 C at 1.37 to 1.41 Å (C–C–C 119 to 121°)", "C7, C13, C16 and C20": "2 O at 1.22 to 1.30 Å (124 to 128° apart) and 1 C at 1.51 to 1.52 Å", "C9 and C21": "3 C at 1.41 to 1.42 Å", "H1, H3, H6, H8, H9, H10, H11, H12, H13, H15, H16, H18, H19 and H20": "1 C at 1.08 to 1.10 Å", "H2": "1 O at 0.97 Å, facing 1 O at 2.01 Å (O–H···O 118°)", "H4 and H17": "1 O at 1.05 Å, facing 1 O at 1.44 to 1.48 Å (O–H···O 173 to 178°)", "H5 and H14": "1 N at 1.04 Å, facing 1 O at 1.76 to 1.77 Å (N–H···O 155 to 158°)", "H7": "1 O at 0.98 Å, facing 1 O at 1.70 Å (O–H···O 172°)", "O1, O2, O3 and O4": "1 H at 0.97 to 1.05 Å and 1 C at 1.30 to 1.41 Å", "O5, O6, O7, O8, O9 and O10": "1 C at 1.22 to 1.26 Å", "N1 and N2": "1 H at 1.04 Å and 2 C at 1.33 to 1.36 Å (C–N–C 123°)"}, "lowest_mixture_of_other_formulas": [{"formula": "C", "share_of_atoms": 0.402}, {"formula": "(NH4)4(CO3)(HCO3)2·H2O", "space_group": "Fmm2", "share_of_atoms": 0.33, "formation_energy_eV_per_atom": -0.915, "structure_is_from": "the Materials Project"}, {"formula": "H2O", "space_group": "R-3", "share_of_atoms": 0.268, "formation_energy_eV_per_atom": -1.067, "structure_is_from": "the Materials Project"}], "energy_above_that_mixture_meV_per_atom": 198}, "structure": {"cell": {"a": 4.928, "b": 10.126, "c": 11.321, "alpha": 74.09, "beta": 82.23, "gamma": 78.07}, "sites": [["C", "1a", 0, 0, 0], ["C", "1a", 0.002, 0.5021, 0.704], ["C", "1a", 0.0319, 0.8394, 0.0497], ["C", "1a", 0.1136, 0.281, 0.3449], ["C", "1a", 0.1703, 0.0335, 0.3545], ["C", "1a", 0.1962, 0.4116, 0.2987], ["C", "1a", 0.1919, 0.0328, 0.8834], ["C", "1a", 0.2215, 0.747, 0.6329], ["C", "1a", 0.263, 0.1618, 0.3065], ["C", "1a", 0.333, 0.6341, 0.5828], ["C", "1a", 0.4259, 0.4228, 0.2154], ["C", "1a", 0.4991, 0.1776, 0.2214], ["C", "1a", 0.5474, 0.1429, 0.5661], ["C", "1a", 0.5495, 0.4764, 0.8785], ["C", "1a", 0.5789, 0.3054, 0.1771], ["C", "1a", 0.5829, 0.6328, 0.4886], ["C", "1a", 0.6517, 0.5988, 0.8462], ["C", "1a", 0.6704, 0.3657, 0.824], ["C", "1a", 0.8018, 0.1436, 0.4748], ["C", "1a", 0.8721, 0.8138, 0.1765], ["C", "1a", 0.8808, 0.6152, 0.7571], ["C", "1a", 0.8953, 0.3773, 0.7379], ["C", "1a", 0.9394, 0.025, 0.4376], ["C", "1a", 0.9941, 0.7383, 0.7181], ["H", "1a", 0.0783, 0.5005, 0.3294], ["H", "1a", 0.2575, 0.079, 0.0597], ["H", "1a", 0.2831, 0.943, 0.3241], ["H", "1a", 0.2709, 0.0188, 0.7143], ["H", "1a", 0.3193, 0.4351, 0.5824], ["H", "1a", 0.3195, 0.8383, 0.6033], ["H", "1a", 0.4083, 0.8057, 0.1011], ["H", "1a", 0.3722, 0.4645, 0.946], ["H", "1a", 0.4883, 0.5239, 0.1795], ["H", "1a", 0.5568, 0.684, 0.8877], ["H", "1a", 0.5824, 0.2711, 0.8484], ["H", "1a", 0.6178, 0.0867, 0.1941], ["H", "1a", 0.7622, 0.3151, 0.1128], ["H", "1a", 0.7738, 0.3521, 0.4542], ["H", "1a", 0.7839, 0.0419, 0.9794], ["H", "1a", 0.8562, 0.9298, 0.4747], ["H", "1a", 0.8912, 0.7466, 0.3511], ["H", "1a", 0.902, 0.8263, 0.7562], ["H", "1a", 0.9258, 0.801, 0.9902], ["H", "1a", 0.9924, 0.2934, 0.6956], ["O", "1a", 0.0226, 0.7578, 0.2697], ["O", "1a", 0.071, 0.0597, 0.0879], ["O", "1a", 0.1195, 1.0013, 0.7893], ["O", "1a", 0.3098, 0.772, 0.0482], ["O", "1a", 0.3973, 0.0827, 0.8839], ["O", "1a", 0.4281, 0.256, 0.5866], ["O", "1a", 0.4806, 0.0245, 0.612], ["O", "1a", 0.6179, 0.8497, 0.1867], ["O", "1a", 0.6475, 0.5301, 0.444], ["O", "1a", 0.7015, 0.7371, 0.4653], ["N", "1a", 0.2228, 0.5187, 0.618], ["N", "1a", 0.8886, 0.2649, 0.4287]], "relaxed_in": "r²SCAN+rVV10", "before_relaxation": {"source": "a measured one from the Crystallography Open Database", "space_group": "P1", "cell": {"a": 4.973, "b": 10.224, "c": 11.655, "alpha": 74.37, "beta": 81.1, "gamma": 78.57}, "sites": [["C", "1a", 0, 0, 0], ["C", "1a", 0.0014, 0.5062, 0.7045], ["C", "1a", 0.0274, 0.8415, 0.0482], ["C", "1a", 0.1029, 0.2828, 0.3409], ["C", "1a", 0.1572, 0.0368, 0.3543], ["C", "1a", 0.1844, 0.4135, 0.2937], ["C", "1a", 0.1976, 0.0331, 0.8851], ["C", "1a", 0.2235, 0.7497, 0.6292], ["C", "1a", 0.2511, 0.1643, 0.3052], ["C", "1a", 0.3354, 0.6352, 0.5826], ["C", "1a", 0.4132, 0.4237, 0.2119], ["C", "1a", 0.4894, 0.1802, 0.2209], ["C", "1a", 0.5337, 0.1477, 0.5631], ["C", "1a", 0.5494, 0.4841, 0.8758], ["C", "1a", 0.5672, 0.3065, 0.1756], ["C", "1a", 0.5855, 0.6326, 0.4879], ["C", "1a", 0.6514, 0.6054, 0.8424], ["C", "1a", 0.6698, 0.372, 0.8245], ["C", "1a", 0.7894, 0.1469, 0.4715], ["C", "1a", 0.8619, 0.8169, 0.1724], ["C", "1a", 0.8823, 0.6199, 0.7538], ["C", "1a", 0.8941, 0.382, 0.7398], ["C", "1a", 0.927, 0.0286, 0.4363], ["C", "1a", 0.9983, 0.7424, 0.7132], ["H", "1a", 0.0834, 0.4929, 0.3172], ["H", "1a", 0.2258, 0.0656, 0.0729], ["H", "1a", 0.2535, 0.9567, 0.3305], ["H", "1a", 0.2648, 0.0106, 0.7369], ["H", "1a", 0.2978, 0.4566, 0.5909], ["H", "1a", 0.3031, 0.8313, 0.6028], ["H", "1a", 0.3818, 0.8026, 0.0899], ["H", "1a", 0.3946, 0.4747, 0.9346], ["H", "1a", 0.4747, 0.5076, 0.1791], ["H", "1a", 0.5689, 0.6791, 0.878], ["H", "1a", 0.5941, 0.2892, 0.8491], ["H", "1a", 0.5949, 0.1025, 0.196], ["H", "1a", 0.7257, 0.3163, 0.1189], ["H", "1a", 0.7728, 0.3476, 0.4389], ["H", "1a", 0.8101, 0.0383, 0.982], ["H", "1a", 0.862, 0.9434, 0.4687], ["H", "1a", 0.8868, 0.7556, 0.3289], ["H", "1a", 0.9193, 0.8199, 0.7445], ["H", "1a", 0.9359, 0.8073, 0.9962], ["H", "1a", 0.9754, 0.3069, 0.7057], ["O", "1a", 0.0107, 0.7602, 0.2615], ["O", "1a", 0.0666, 0.0597, 0.0863], ["O", "1a", 0.1273, 0.9988, 0.7956], ["O", "1a", 0.3027, 0.7747, 0.0463], ["O", "1a", 0.3951, 0.0867, 0.8834], ["O", "1a", 0.4159, 0.2605, 0.5792], ["O", "1a", 0.4724, 0.0302, 0.6116], ["O", "1a", 0.6135, 0.8529, 0.1829], ["O", "1a", 0.6515, 0.5279, 0.4495], ["O", "1a", 0.6972, 0.7383, 0.4592], ["N", "1a", 0.2247, 0.521, 0.6196], ["N", "1a", 0.8759, 0.2678, 0.4243]]}}, "measured": ["Measured at 130 K: a = 4.973 Å, b = 10.224 Å, c = 11.655 Å, α = 74.37°, β = 81.10° and γ = 78.57° (Acta Crystallographica C, 2006; COD 2015703). The relaxed volume is 4.8% smaller. In the measured cell, the relaxed fractional coordinates put every atom but H within 0.12 Å of its measured place, and every H within 0.28 Å. A measured place of H is often rough, above all where it was found with X-rays, which hardly see H and put it too near the atom that it is bonded to."], "notes_on_the_results": {"notes": ["DFT reaches this structure both by itself and after a learned potential has taken the relaxation's first steps. No distortion of lower symmetry was looked for, except any that an order of spins or orbitals brings, so the crystal may be unstable against one.", "The strongest bonds, judged by their lengths, form separate C₁₀H₇O₂N and C₄H₆O₆ groups, and the shortest contact between those is H–O at 1.44 Å. Between atoms other than H it is O–O at 2.49 Å.", "No moments survive from a start with parallel spins.", "The band gap is indirect, from the zone-boundary point k = (0, 0.5, 0.5) to the zone-boundary point k = (0.5, 0, 0.5). The least direct gap lies at the zone-boundary point k = (0.5, 0, 0.5). Here k is in the reciprocal axes of the conventional cell."]}, "run_times": {"relaxation_and_ground_state": ["The learned potential PET-MAD, first guess at the structure, which DFT may not use (56 atoms): 63 s on 4 vCPUs (AMD EPYC).", "r²SCAN+rVV10 single point, 2 runs (56 atoms, 20 k-points, spin-polarised): 14 to 17 s each on 16 vCPUs (AMD EPYC).", "r²SCAN+rVV10 relaxation, 4 runs (56 atoms): from 12 s (20 k-points, 2 steps) to 45 s (20 k-points, 12 steps) on 16 vCPUs (AMD EPYC), summing to 1.8 min.", "r²SCAN+rVV10 single point with band energies, 2 runs (56 atoms, 20 k-points): 27 s (bands at 39 k-points) and 35 s (bands at 82 k-points) on 16 vCPUs (AMD EPYC).", "Together these used 58 vCPU-minutes."]}}